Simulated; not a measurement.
{"formula": "CuMg2InSe4", "space_group": "Cm", "property": "surface energy and band edges", "of": {"face": "(0 0 1)", "terminations": ["half a plane of Cu, with Mg at 0.63 Å beneath it as cut", "half a plane of Cu, with Se at 1.21 Å beneath it as cut"]}, "method": {"name": "r²SCAN+rVV10 on a slab", "program": "dft"}, "notes": ["The cut leaves half of one plane on each side, and a face that ends in a whole plane can have very different values.", "The cut breaks 6.3 Cu–Se (2.43 to 2.48 Å) and 3.2 Mg–Se (2.57 Å) bonds per nm², for the two new faces together.", "The slab's two sides differ, so its energy and stress are their means, and any pair of numbers is in the order of the terminations.", "The slab is bare and stoichiometric. A learned potential (PET-OMat) chose its cut.", "The remaining notes are on the crystal's structure and ground state.", "r²SCAN+rVV10 puts Cu's and Ag's filled d levels too high, so such a compound's gap is typically 0.6 to 1.1 eV too narrow, and can close."], "caution": "Some of these results are doubtful; see the notes after them.", "values": {"mean_surface_energy_J_per_m2": null, "ionisation_energy_eV": null, "electron_affinity_eV": null}, "structure": {"cell": {"a": 15.263, "b": 4.158, "c": 7.186, "beta": 118.16}, "sites": [["Cu", "2a", 0, 0, 0], ["Mg", "2a", 0.247, 0, 0.587], ["Mg", "2a", 0.743, 0, 0.0988], ["In", "2a", 0.4896, 0, 0.5177], ["Se", "2a", 0.1809, 0, 0.194], ["Se", "2a", 0.4372, 0, 0.809], ["Se", "2a", 0.6842, 0, 0.6994], ["Se", "2a", 0.9367, 0, 0.2609]], "relaxed_in": "r²SCAN+rVV10", "starting_structure": "a calculated one, made by putting other elements into a structure from the Materials Project or the Crystallography Open Database and relaxing it with the learned potential PET-OMat", "slab": {"atoms": 48, "thickness_A": 19.0, "surface_cell": {"a": 7.91, "b": 8.32, "gamma": 105.2}}}, "ground_state": {"method": "r²SCAN+rVV10", "program": "dft", "energy_above_hull_meV_per_atom": 45, "magnetic_order": "none"}, "notes_on_the_results": {"notes": ["As cut, the slab seems to have an electric field inside, from a polar cut or from charge that passes between its sides, and it wasn't relaxed. Another termination of this face needn't have one. Such a field tilts a slab's levels, and makes its energy depend on its thickness. So its figures are unreliable, and none is given as a value."], "on_the_method": {"known_error": "None applies, since it gives no value."}}, "run_times": {"this_property": ["The learned potential PET-OMat, first guess at the structure, which DFT may not use (8 atoms): 10 s on 4 vCPUs (Intel Xeon).", "The learned potential PET-OMat, screening and relaxations of candidate slabs, 3 runs (at most 128 atoms): from 56 s (1 face) to 4.3 min (14 faces) on 16 vCPUs, summing to 6.4 min.", "r²SCAN+rVV10 single point, 20 runs: from 20 s (16 atoms, 96 k-points) to 6.9 min (80 atoms, 35 k-points, cell with vacuum) on 16 vCPUs (AMD EPYC), summing to 31 min.", "r²SCAN+rVV10 single point, 5 runs: from 27 s to 37 s (both of those: 8 atoms, 168 k-points) on 4 vCPUs, summing to 2.7 min.", "r²SCAN+rVV10 relaxation in a fixed cell (16 atoms, 18 k-points, cell with vacuum, 6 steps): 2.3 min on 4 vCPUs (Intel Xeon Platinum 8488C).", "r²SCAN+rVV10 relaxation in a fixed cell, 5 runs (cell with vacuum): from 28 s (16 atoms, 18 k-points, 5 steps) to 72 s (40 atoms, 12 k-points, 6 steps) on 16 vCPUs (AMD EPYC), summing to 4.1 min.", "r²SCAN+rVV10 single point with band energies, 3 runs (cell with vacuum): from 70 s (24 atoms, 28 k-points, bands at 32 k-points) to 90 s (40 atoms, 16 k-points, bands at 20 k-points) on 16 vCPUs (AMD EPYC), summing to 3.9 min.", "r²SCAN+rVV10 single point with band energies, 2 runs (8 atoms, bands at 1 k-point): 15 s (80 k-points) and 18 s (108 k-points) on 4 vCPUs (AMD EPYC).", "HSE06 single point (8 atoms, 80 k-points): 23 s on 16 vCPUs (AMD EPYC).", "HSE06 single point, 3 runs (cell with vacuum): from 6.9 min (16 atoms, 16 k-points) to 14 min (24 atoms, 9 k-points) on 16 vCPUs (AMD EPYC), summing to 28 min.", "Together these used 20 vCPU-hours.", "These runs were for 5 cuts of its faces together."]}}